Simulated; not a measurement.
{"formula": "HgBeS2", "space_group": "Pna2_1", "property": "point defect", "of": {"defect": "S vacancy", "site": ["S", "4a", 0.1122, 0.1553, 0.5956]}, "method": {"name": "DD-RSH-CAM supercell at one k-point, with the atoms held where r²SCAN left them after a search in PBEsol, and corrected for its size", "program": "VASP 6.6.1, with our DFT code for the band gap and the permittivities, and pydefect 0.10.1 for the correction", "known_error": "Seven anion vacancies' levels were 0.2 eV from measured ones on average."}, "notes": ["Only the nearest neighbours are listed, so longer bonds may be left out.", "The remaining notes are on the crystal's structure and ground state.", "The gap in r²SCAN is typically 20 to 30% too narrow, by our tests."], "caution": "Some of these results are doubtful; see the notes after them.", "values": {"host_band_gap_eV": 2.95, "stable_charges": [2, 0, -2], "further_charges_may_be_stable": true, "transition_levels": [{"charges": "+2/0", "above_valence_band_eV": 1.47, "below_conduction_band_eV": 1.48}, {"charges": "0/-2", "above_valence_band_eV": 2.87, "below_conduction_band_eV": 0.08}]}, "structure": {"cell": {"a": 6.446, "b": 7.65, "c": 6.249}, "sites": [["Hg", "4a", 0.0867, 0.1249, 0], ["Be", "4a", 0.0701, 0.6254, 0.0065], ["S", "4a", 0.0507, 0.5936, 0.6683], ["S", "4a", 0.1122, 0.1553, 0.5956]], "relaxed_in": "r²SCAN", "starting_structure": "a calculated one from the Alexandria database"}, "ground_state": {"method": "r²SCAN", "program": "our DFT code", "energy_above_hull_meV_per_atom": 44, "magnetic_order": "none"}, "notes_on_the_results": {"notes": ["Charges from +2 to −2 were calculated, in a supercell of 64 atoms whose images lie 11.8 Å apart. There, at one mean-value k-point, away from Γ, VASP relaxed 15 defect structures with PBEsol, and then, with r²SCAN, the best at each charge that the defect held. A relaxation stops, often at its first step in the second functional, once it is predicted to gain under 4 meV more in the first or 8 meV in the second, and that gain is counted. One that runs out of steps may have up to 50 meV left. The size correction (after Kumagai and Oba) uses a static permittivity of 12.7 to 13.5 by axis. Of two sites it is on the one that is lowest at a charge of +2, by 0.16 eV in PBEsol. Its other charges were started only there, and on another site its levels may differ.", "VASP then ran DD-RSH-CAM on five of the defect's structures and on the perfect cell, with the atoms held. Those are the states that were stable in r²SCAN or might become so, and the hybrid hasn't tested any other charge. The valence-band top is the perfect cell's highest level, moved by r²SCAN's step from its k-point to the true top, and the gap of 2.9 eV is DD-RSH-CAM's by our DFT code. These values leave out spin–orbit coupling, which hardly changes the ground state's gap. DD-RSH-CAM's share of exact exchange falls from 100% at short range to 15% at long range, which is the inverse of the crystal's electronic permittivity, and is half way between at 0.4 Å.", "As the Fermi level rises through the gap, the defect's charge goes from +2 to 0, then −2. (+2/0) lies 1.47 eV above the valence-band top and 1.48 eV below the conduction-band bottom. It takes more than one electron at once (negative U), and there the charge +1 lies 0.53 eV higher. (0/−2) lies 2.87 eV above the valence-band top and 0.08 eV below the conduction-band bottom. It takes more than one electron at once, but there the charge −1 lies 0.06 eV higher, so near that a negative U isn't shown.", "Counting from the valence-band top, the study from r²SCAN's energies, in HSE06's gap of 2.6 eV, has (+2/0) at 1.07 eV; (0/−2) at 2.46 eV. That puts (+2/0) 1.51 eV and (0/−2) 0.12 eV below HSE06's conduction-band bottom.", "At a charge of +2, its 2 nearest Be (at first 2.13 Å away) move about 0.6 Å outwards, and its 2 nearest Hg (at first 2.56 Å away) move about 0.55 Å outwards. At a charge of 0, its 2 nearest Be (at first 2.13 Å away) move about 0.55 Å outwards, and its 2 nearest Hg (at first 2.56 Å away) move about 0.7 Å inwards. At a charge of −2, one Hg atom nearby moves 1.5 Å towards the site, and then has 2 Be at 2.60 to 3.13 Å, 2 Hg at 2.92 to 3.12 Å and 2 S at 3.03 to 3.08 Å, while one other Hg atom moves 1.3 Å towards the site.", "That near the conduction-band bottom, and at so high a charge, (0/−2) may not lie in the gap at all, given the error of the correction for the cell's size."]}, "run_times": {"this_property": ["Our DFT code, r²SCAN DFPT permittivity and Born charges with their ground state (16 atoms, 54 k-points, further k-points of its own for the field's response): 35 s on 16 vCPUs (AMD EPYC).", "Our DFT code, RPA@r²SCAN dielectric matrix at one q-point with its ground state (16 atoms, 2 k-points, 1,285 empty bands, 150 eV screening cutoff): 27 s on 16 vCPUs (AMD EPYC).", "Our DFT code, DD-RSH-CAM single point (16 atoms, 36 k-points): 72 s on 16 vCPUs (AMD EPYC).", "Our DFT code, r²SCAN single point (16 atoms, 36 k-points): 13 s on 4 vCPUs (AMD EPYC).", "Our DFT code, HSE06 single point (16 atoms, 36 k-points): 59 s on 16 vCPUs (AMD EPYC).", "Our DFT code, r²SCAN single point with band energies (16 atoms, 64 k-points, bands at 4 k-points): 16 s on 4 vCPUs (AMD EPYC).", "Our DFT code, r²SCAN DFPT Γ-point phonons, permittivity and Born charges with their ground state (16 atoms, 54 k-points, further k-points of its own for the field's response): 54 s on 16 vCPUs (AMD EPYC).", "pydefect, finite-size charge corrections, 19 runs: 2 to 3 s each on 4 vCPUs (AMD EPYC), summing to 48 s.", "Its runs, timed or not, include those on the perfect crystal, and the semilocal search for the defect's structures."]}}